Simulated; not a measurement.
{"formula": "ScRu2RhC", "space_group": "P4/mmm", "property": "electric field gradients and quadrupole couplings", "method": {"name": "r²SCAN", "program": "dft", "known_error": "In our tests on 74 crystals, 83 quadrupole couplings of various elements lay typically 10% from the measured ones, and within 25% four times in five, though small ones can be far off."}, "notes": ["The gradients are for atoms at rest. Vzz is the tensor's principal value of largest size. A coupling is the size of eQVzz/h, for the isotope's tabulated quadrupole moment Q (Stone, IAEA, INDC(NDS)-0833, 2021)."], "caution": "Some of these results are doubtful; see the notes after them.", "structure": {"cell": {"a": 4.067, "c": 4.034}, "sites": [["Sc", "1a", 0, 0, 0], ["Ru", "2e", 0, 0.5, 0.5], ["Rh", "1c", 0.5, 0.5, 0], ["C", "1d", 0.5, 0.5, 0.5]], "relaxed_in": "r²SCAN", "starting_structure": "a calculated one from the Alexandria database"}, "values": {"sites": {"Sc": {"Vzz_1e21_V_per_m2": -0.61, "asymmetry": 0.0, "Vzz_axis": "along c", "isotope": "45Sc", "quadrupole_coupling_size_MHz": 3.25, "highest_NQR_line_MHz": 0.696}, "Ru": {"Vzz_1e21_V_per_m2": 5.95, "asymmetry": 0.46, "isotope": "101Ru", "quadrupole_coupling_size_MHz": 66.2, "highest_NQR_line_MHz": 19.1}, "Rh": {"Vzz_1e21_V_per_m2": -0.25, "asymmetry": 0.0}, "C": {"Vzz_1e21_V_per_m2": 0.65, "asymmetry": 0.0}}}, "ground_state": {"method": "r²SCAN", "program": "dft", "energy_above_hull_meV_per_atom": 35, "magnetic_order": "none"}, "notes_on_the_results": {"notes": ["At Ru, Rh and C, a coarser mesh of k-points may change the gradient by up to a quarter, or by 0.04 × 10²¹ V/m² where it is small."]}, "run_times": {"this_property": ["r²SCAN single point with electric field gradients, 2 runs (5 atoms): 15 s (2,662 k-points) and 26 s (5,488 k-points) on 4 vCPUs (AMD EPYC)."]}}